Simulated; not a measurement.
{"fragment": "NH2NH", "formula": "H3N2", "covered_by": "PF3*, 3 in the cell, or 2.9 a nm²", "face": "Ru(0001)", "about": "Part of a network of reactions for the thermal atomic layer deposition of Ru on itself. The slab was cut from the crystal at rev-vdW-DF2's lattice (a = 2.711, c = 4.276 Å), and is 6.4 Å thick, with its lowest 50% of atoms held. In rev-vdW-DF2's tests of this slab with Cl, CO and an adatom, a finer k-mesh than the energies' moved an energy of adsorption by up to 0.01 eV (0.5%), a wider cell (where the site was the same) by 0.01 eV (0.6%), and more held layers by 0.07 eV (3.3%), where the percentages are of those energies' mean size.", "method": "Plane-wave PAW DFT in our DFT code. rev-vdW-DF2 made the structures and vibrations, from starts that learned potentials proposed, and r²SCAN+rVV10, optB88-vdW and RPBE are single points on those structures. optB88-vdW is close kin to rev-vdW-DF2, so their agreement shows little. RPBE has no dispersion, so it binds large fragments too weakly, to the slab and to each other. A star marks what is adsorbed. Energies are electronic, with no zero-point energy unless they say so. PET-MAD ran with D3 dispersion. The slab is Ru64, with its lowest 32 atoms held, in a cell of 1.02 nm² by 22.5 Å, with a dipole correction. Its k-mesh is 2×2 shifted for structures and 3×3 shifted for energies, which are extrapolated from a Gaussian smearing of 0.2 eV. Each energy had a search for lower electronic states. rev-vdW-DF2's also tested for a magnet, and the other methods have spin only where it found one. In a bond or a structure the slab's atoms are marked (s) and the layer's (l), and z is from the slab's highest atom under the layer alone. Atoms count as bonded within 1.22 times the sum of their covalent radii plus 0.1 Å, and hollows of different stacking aren't told apart. Wavenumbers are with the slab held still, so by the reduced mass the stretch of a bond to one of its atoms is too low, by up to about half where that atom is much the lighter. The layer is held still too, so the stretch of a heavy atom's bond to one of its light atoms can be several times too low. The layer's copies are spectators, and whatever the equation names is added to them. Every structure has that same count, which stay whole on the slab but are arranged anew, and its energy is taken against the layer alone, as its own search arranged it, which needn't be the lowest way. What is added can squeeze the spectators into the rest of a small cell, which can cost more than on a wide face at this coverage. Only a metal atom that is added, bare or in a complex, may bond to spectators, and not if one of its ligands is their like. Any other bond to one counts as another species, and so as another step. Whether such a layer would form, or last at a process's temperature, isn't tested here.", "the_layer_alone_in_rev-vdW-DF2": {"copies_by_their_bonds": {"P to 1 Ru": 3}}, "known_errors": ["Against 9 binding energies of H, O and small molecules on Ru, Rh and Ir, derived from measurements, the mean absolute error was 0.33 eV (29% of the mean size) in rev-vdW-DF2, 0.49 (43%) in r²SCAN+rVV10, 0.33 (29%) in optB88-vdW and 0.29 (25%) in RPBE. In rev-vdW-DF2, all of them were too strong. RPBE's error is mostly that of NH₃ and two alkanes, which it binds too weakly or not at all. In rev-vdW-DF2, 7 differences between them of over 0.2 eV (0.61 on average) were 25% off, and 100% had the right sign. So rev-vdW-DF2 missed our pass mark (0.2 eV and 25%, with differences under 50% off and 85% right in sign). Trends between faces are barely tested. No measured case had a halogen, a precursor or a large ligand, or was on Mo or a compound.", "That check is of clean faces. Among spectators only two values were checked, water's binding among O on Ru and CO's barrier to burning among O on Rh (with 0.44 of a layer, against the measured 0.5), and the mean absolute error was 0.18 eV (20% of the mean size) in rev-vdW-DF2, 0.33 (37%) in r²SCAN+rVV10, 0.18 (21%) in optB88-vdW and 0.27 (30%) in RPBE. These are too few for a pass.", "A lower arrangement may exist. A fragment that is no step's reactant has seldom had such a start.", "Of 161 random states and tops on covered faces, a search twice as long from another seed found one lower by over 0.1 eV for 29 (18%), by 1.12 eV at most, and only a higher one for 25. It found one for 1 of the 2 that had none.", "In 14 random cases with no spin in the narrower cells, VASP's r²SCAN+rVV10 gave the saddles' heights over their two ends within 0.008 eV of this program's on average (1.0% of their mean size), and 0.04 eV at worst."], "search": "The learned potential PET-MAD relaxed 72 starts, and then 32 changes to the lowest. Some were set aside, as a spectator broke up (1 start). Another learned potential relaxed the lowest again. DFT relaxed 5 of the proposed structures.", "reaction": "2 NH3(g) → NH2NH* + 1.5 H2(g)", "its_energy_eV": {"covered": {"rev-vdW-DF2": -0.13, "r²SCAN+rVV10": -0.09, "optB88-vdW": -0.12, "RPBE": 1.01, "range": "1.14 eV, 338% of their mean size (0.04 eV without RPBE)", "signs": "differ, but only by RPBE's"}, "clean": {"rev-vdW-DF2": 0.04, "r²SCAN+rVV10": 0.05, "optB88-vdW": 0.08, "RPBE": 1.09}}, "rise_from_the_clean_face_eV": {"rev-vdW-DF2": -0.17, "r²SCAN+rVV10": -0.15, "optB88-vdW": -0.2, "RPBE": -0.08, "range": "0.12 eV, 80% of their mean size (0.05 eV without RPBE)", "signs": "agree"}, "in_rev-vdW-DF2": {"bonded": "N to 2 Ru; N to 1 Ru", "bonded_on_the_clean_face": "N to 2 Ru; N to 1 Ru", "bonds_to_the_slab_Å": {"N1–Ru(s)": [2.12, 2.12], "N3–Ru(s)": [2.18]}, "own_bonds_Å": {"N1–H2": 1.03, "N1–N3": 1.45, "N3–H4": 1.03, "N3–H5": 1.03}, "bader_charge_e": -0.2, "bader_charges_e": {"N1": -0.7, "H2": 0.39, "N3": -0.69, "H4": 0.4, "H5": 0.39}, "work_function_eV": {"the_layer_alone": 5.68, "with_it": 5.07}, "wavenumbers_cm-1": "205 229 341 388 493 631 714 896 1065 1197 1305 1558 3271 3322 3358", "to_the_nearest_spectators_Å": ["H4–F(l) 2.29", "H2–F(l) 2.33", "H5–F(l) 2.86"], "structure_Å": "N1 0.00 0.00 1.58; H2 0.00 -0.62 2.40; N3 0.02 1.40 1.96; H4 0.87 1.62 2.49; H5 -0.82 1.65 2.50; Ru(s) 1.30 -0.25 -0.07; Ru(s) -1.32 -0.22 -0.06; Ru(s) 0.00 2.15 -0.08; F(l) 2.83 0.54 2.98; F(l) -1.30 -2.47 2.97; F(l) -2.96 3.49 2.96"}, "run_times": ["a search for a fragment's layers with the learned potential PET-MAD (96 atoms): 1,696 s on 16 vCPUs (AMD EPYC).", "anneals by molecular dynamics, and relaxations with a learned potential, and not DFT (76 atoms): 89 s on one shared H100.", "relaxations with a learned potential, and not DFT, 2 runs (76 to 81 atoms): 1 to 2 s each on one shared H100.", "rev-vdW-DF2 relaxation of a slab in our DFT code, 9 runs (76 to 81 atoms): 56 to 138 s each on 16 vCPUs (AMD EPYC).", "rev-vdW-DF2 single point on a slab in our DFT code, with a search for lower electronic states, 3 runs (76 to 81 atoms): 54 to 1,084 s each on 16 vCPUs (AMD EPYC, Intel Xeon).", "a search for a fragment's poses with the learned potential PET-MAD (69 atoms): 149 s on 16 vCPUs (AMD EPYC).", "a search for a fragment's poses among spectators with the learned potential PET-MAD (81 atoms): 666 s on 16 vCPUs (Intel Xeon).", "r²SCAN+rVV10 single point on a slab in our DFT code, with a search for lower electronic states, 2 runs (76 to 81 atoms): 126 to 311 s each on 16 vCPUs (AMD EPYC, Intel Xeon).", "optB88-vdW single point on a slab in our DFT code, with a search for lower electronic states, 2 runs (76 to 81 atoms): 38 to 47 s each on 16 vCPUs (AMD EPYC).", "RPBE single point on a slab in our DFT code, with a search for lower electronic states, 2 runs (76 to 81 atoms): 32 to 36 s each on 16 vCPUs (AMD EPYC).", "rev-vdW-DF2 force constants of an adsorbate by finite differences in our DFT code (81 atoms): 361 s on 16 vCPUs (AMD EPYC)."]}